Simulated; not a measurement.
{"formula": "ZrPdZn2", "space_group": "F-43m", "property": "Bader charges", "method": {"name": "r²SCAN, with Bader's analysis of the density", "program": "our DFT code", "known_error": "In our tests on over 100 crystals, our DFT code's and VASP's mean charges of an element differed by 0.01 e in the median, and by about 0.3 e at most, in perchlorates, where our DFT code's match a calculation with all the electrons."}, "notes": ["Sites are numbered by element in the order of the structure's list, and are given only where an element's atoms differ by 0.05 e or more.", "A Bader charge is not an oxidation state: in a salt it's usually smaller, and in an alloy it also counts how the atoms share the space.", "Our own script averages the atoms' charges, and gives any maximum of the density on a bond between two like atoms of a non-metal or metalloid to those atoms.", "Electrons between the atoms, as in an electride, count as an atom's unless the density has a maximum there."], "values": {"mean_charges_e": {"Zr": 1.53, "Pd": -1.21, "Zn": -0.16}, "charges_of_unlike_sites_e": {"Zn1": 0.02, "Zn2": -0.34}, "mean_basin_volumes_Å3": {"Zr": 13.9, "Pd": 20.4, "Zn": 14.9}}, "structure": {"cell": {"a": 6.357}, "sites": [["Zr", "4a", 0, 0, 0], ["Pd", "4c", 0.25, 0.25, 0.25], ["Zn", "4b", 0.5, 0.5, 0.5], ["Zn", "4d", 0.75, 0.75, 0.75]], "relaxed_in": "r²SCAN", "starting_structure": "a calculated one from the Open Quantum Materials Database"}, "ground_state": {"method": "r²SCAN", "program": "our DFT code", "energy_above_hull_meV_per_atom": 33, "magnetic_order": "none"}, "run_times": {"this_property": ["Our DFT code, r²SCAN single point with Bader charges (4 atoms, 15×15×15 k-mesh): 12 s on 4 vCPUs (AMD EPYC)."]}}